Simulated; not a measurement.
{"formula": "SrPtGeO5", "space_group": "C2/c", "property": "dielectric response", "method": {"name": "r²SCAN perturbation theory, at 0 K", "program": "dft", "known_error": "In our tests against measurements, in r²SCAN, electronic permittivities over 5, in transition metals' compounds, were typically 16% too high (12 crystals)."}, "notes": ["In our tests on crystals that have gaps under 1.5 eV and no Pb or Bi, the electronic permittivity was up to 40% off.", "The indices and the reflectance, at normal incidence, hold well below the gap and above the vibrations, and the polarisability is by Clausius and Mossotti's relation. A single permittivity is a mean over directions, and the single index and the reflectance follow from the mean electronic permittivity. The principal indices are listed lowest first, and the birefringence is their spread.", "Tensors have x along a and y in the plane of a and b, and a Born tensor is that of the atom at its site's listed position, with a row for each direction of the field. An element's sites are numbered in the structure's order.", "The listed frequencies are harmonic, at Γ and transverse, with each degenerate set given once, and a negative one is imaginary. Stability away from Γ wasn't calculated.", "The values leave out spin–orbit coupling."], "caution": "Some of these results are doubtful; see the notes after them.", "values": {"static_permittivity": null, "electronic_permittivity": 5.68, "ionic_permittivity": null, "refractive_index": 2.38, "principal_refractive_indices": [2.36, 2.379, 2.408], "birefringence": 0.047, "reflectance_below_the_gap": 0.167, "electronic_polarisability_Å3_per_formula_unit": 15.0, "static_permittivity_tensor": null, "electronic_permittivity_tensor": [[5.58, 0, -0.05], [0, 5.66, 0], [-0.05, 0, 5.79]], "born_charges_e": [{"site": "Sr", "mean": 2.59, "tensor": [[2.76, 0, 0.23], [0, 2.78, 0], [0.28, 0, 2.22]]}, {"site": "Pt", "mean": 2.96, "tensor": [[3.14, -0.01, -0.61], [0.38, 2.9, 0.13], [-0.05, 0.84, 2.84]]}, {"site": "Ge", "mean": 3.9, "tensor": [[3.39, 0, 1.22], [0, 4.45, 0], [-0.34, 0, 3.85]]}, {"site": "O1", "mean": -1.74, "tensor": [[-1.41, 0, 1.11], [0, -1.03, 0], [0.97, 0, -2.77]]}, {"site": "O2", "mean": -1.89, "tensor": [[-1.44, 0.16, 0], [0.36, -2.66, -0.77], [0.21, -0.74, -1.58]]}, {"site": "O3", "mean": -1.96, "tensor": [[-2.5, -0.91, -0.98], [-0.69, -1.89, -0.4], [-0.64, -0.42, -1.48]]}], "infrared_active_frequencies_cm-1": [69, 138, 145, 147, 186, 216, 226, 229, 264, 274, 289, 305, 337, 366, 419, 434, 505, 516, 630, 651, 679, 695, 728, 757], "permittivity_that_each_adds": null, "other_optical_frequencies_cm-1": [-50, 68, 138, 140, 195, 209, 222, 236, 273, 310, 349, 403, 416, 486, 496, 534, 718, 734, 756, 772, 786], "highest_polar_longitudinal_frequency_cm-1": 784}, "structure": {"cell": {"a": 6.787, "b": 9.234, "c": 7.28, "beta": 115.48}, "sites": [["Sr", "4e", 0, 0.3403, 0.25], ["Pt", "4a", 0, 0, 0], ["Ge", "4e", 0, 0.6944, 0.25], ["O", "4e", 0, 0.085, 0.25], ["O", "8f", 0.1033, 0.2029, 0.6077], ["O", "8f", 0.1911, 0.4263, 0.9293]], "relaxed_in": "r²SCAN", "starting_structure": "a calculated one from the Alexandria database"}, "ground_state": {"method": "r²SCAN", "program": "dft", "energy_above_hull_meV_per_atom": 34, "magnetic_order": "none"}, "notes_on_the_results": {"notes": ["The least direct gap is only 0.58 eV in r²SCAN, whose gaps are usually too narrow, so the electronic permittivity and the figures that grow with it may be too large. In our tests r²SCAN's ε∞ was 7% above measurement in GaAs, but 29% in Cu₂O, whose band edge has d states.", "The static permittivity is too unsure to count as a result. A vibration at Γ is imaginary, at 50i cm⁻¹, so in r²SCAN the crystal would distort, unless zero-point motion or heat holds it. The ions' response holds only at a minimum. Moving the atoms along the vibration at 50i cm⁻¹ would lower the space group to P-1. As calculated, the static permittivity would be 9.97 along b, and from 10.1 to 15.7 in the plane of a and c, with a mean of 11.9.", "The lowest optical vibration's kinetic energy is 61% O, 25% Sr and 14% Ge, and the highest one's 86% O and 14% Ge.", "By site, the lowest vibration's kinetic energy is 49% O1, 25% Sr and 14% Ge.", "The structure's symmetry forbids piezoelectricity.", "The remaining notes are on the crystal's structure and ground state.", "In our tests on compounds of Rh, Ir, Pd, Pt or Au with oxygen or a halogen, so narrow a gap in r²SCAN was typically 45 to 65% narrower than HSE06's, which may itself be too wide."]}, "run_times": {"this_property": ["r²SCAN DFPT Γ-point phonons, permittivity and Born charges with their ground state (16 atoms, 175 k-points, further k-points of its own for the field's response): 4.5 min on 16 vCPUs (Intel Xeon)."]}}